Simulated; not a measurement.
{"formula": "MnZn3", "space_group": "P6_3/mmc", "property": "relaxed structure and formation energy", "method": {"name": "r²SCAN", "program": "dft", "known_error": "On magnetic metals in our tests, it missed measured formation enthalpies by 0.08 eV per atom and volumes by 2% on average. Its competing phases and elements may have used any of our builds. Put on one zero, their energies agreed within 0.13 meV per atom in nine of ten, but about one magnetic run in fifty ended in another state."}, "notes": ["A learned potential took the relaxation's first steps, and DFT finished it. No distortion of lower symmetry was looked for, except any that an order of spins or orbitals brings, so the crystal may be unstable against one.", "The hull is built from a list of measured and predicted phases of these elements, in the same method. Most of those were relaxed by a learned potential and then loosely by DFT, which in a few left the potential's cell as it was.", "In our tests the cohesive energies of 22 transition metals missed by 0.4 eV per atom on average, and a compound carries its elements' errors in proportion.", "The states at the Fermi level are averaged over about 0.1 eV.", "The formation energy is relative to antiferromagnetic δ-Mn (lower in r²SCAN than its usual form) and hcp Zn.", "The relaxed crystal is itself among the listed phases, one from the Materials Project.", "r²SCAN can give a metal moments that are too large, or that the real one lacks, and can choose the wrong order."], "values": {"formation_energy_eV_per_atom": -0.098, "energy_above_hull_meV_per_atom": 0, "cohesive_energy_eV_per_atom": 2.01, "band_gap_eV": 0.0, "states_at_fermi_level_per_eV_per_atom": 0.39, "unenhanced_sommerfeld_coefficient_mJ_per_K2_per_mol_of_atoms": 0.92, "density_g_per_cm3": 7.46, "volume_Å3_per_atom": 13.98, "magnetic_order": "ferromagnetic", "kind_of_order_is_decided_in_this_method": true, "net_moment_μB_per_formula_unit": 3.63, "dimensions_of_bonding": 3, "is_polar": false, "nearest_neighbours_Å": {"Mn–Zn": 2.67}, "neighbours": {"Mn": "12 Zn (6 at 2.67 and 6 at 2.74 Å) [anticuboctahedron]", "Zn": "4 Mn (2 at 2.67 and 2 at 2.74 Å) and 8 Zn (4 at 2.67, 2 at 2.73 and 2 at 2.74 Å) [anticuboctahedron]"}, "shortest_distances_of_other_pairs_Å": {"Mn–Mn": 3.82}, "lowest_mixture_of_other_formulas": [{"formula": "MnZn5", "space_group": "Cmmm", "share_of_atoms": 0.5, "formation_energy_eV_per_atom": -0.056, "structure_is_from": "Alexandria"}, {"formula": "MnZn2", "space_group": "P6_3/mmc", "share_of_atoms": 0.5, "formation_energy_eV_per_atom": -0.105, "structure_is_by_analogy": true}], "energy_above_that_mixture_meV_per_atom": -18}, "measured": ["Measured on MnZn3 (Pm-3m): volume 14.38 Å³/atom (diffraction)."], "structure": {"cell": {"a": 5.474, "c": 4.309}, "sites": [["Mn", "2c", "1/3", "2/3", 0.25], ["Zn", "6h", 0.8331, 0.6662, 0.25]], "relaxed_in": "r²SCAN", "before_relaxation": {"source": "a calculated one from the Open Quantum Materials Database", "space_group": "P6_3/mmc", "cell": {"a": 5.421, "c": 4.32}, "sites": [["Mn", "2c", "1/3", "2/3", 0.25], ["Zn", "6h", 0.8317, 0.6634, 0.25]]}}, "notes_on_the_results": {"notes": ["Another structure of this formula, a measured one (COD 1522570) in space group Pm-3m, lies 3 meV per atom below the crystal, which counts as a tie, and its volume is about 2% smaller."]}, "run_times": {"relaxation_and_ground_state": ["The learned potential PET-OMat, first guess at the structure, which DFT may not use (8 atoms): 9 s on 4 vCPUs (AMD EPYC).", "r²SCAN single point, 8 runs (spin-polarised): from 8 s (8 atoms, 150 k-points) to 25 s (8 atoms, 972 k-points) on 4 vCPUs (AMD EPYC), summing to 1.9 min.", "r²SCAN single point, 6 runs (spin-polarised): from 7 s (16 atoms, 245 k-points, light settings) to 19 s (16 atoms, 384 k-points) on 16 vCPUs (AMD EPYC), summing to 84 s.", "r²SCAN relaxation, 6 runs (spin-polarised): from 7 s (8 atoms, 441 k-points, 5 steps) to 30 s (16 atoms, 384 k-points, 5 steps) on 16 vCPUs (AMD EPYC), summing to 2.0 min.", "r²SCAN single point with band energies (8 atoms, 972 k-points, bands at 166 k-points, spin-polarised): 12 s on 16 vCPUs (AMD EPYC).", "Together these used 66 vCPU-minutes."]}}